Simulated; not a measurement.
{"formula": "YAgZn4", "space_group": "F-43m", "property": "electric field gradients and quadrupole couplings", "method": {"name": "r²SCAN", "program": "dft", "known_error": "In our tests on 74 crystals, 83 quadrupole couplings of various elements lay typically 10% from the measured ones, and within 25% four times in five, though small ones can be far off."}, "notes": ["The gradients are for atoms at rest. Vzz is the tensor's principal value of largest size. A coupling is the size of eQVzz/h, for the isotope's tabulated quadrupole moment Q (Stone, IAEA, INDC(NDS)-0833, 2021)."], "values": {"sites": {"Y": {"Vzz_1e21_V_per_m2": 0.0}, "Ag": {"Vzz_1e21_V_per_m2": 0.0}, "Zn": {"Vzz_1e21_V_per_m2": -1.26, "asymmetry": 0.0, "Vzz_axis": "along ⟨111⟩", "isotope": "67Zn", "quadrupole_coupling_size_MHz": 3.72, "highest_NQR_line_MHz": 1.12}}}, "structure": {"cell": {"a": 7.431}, "sites": [["Y", "4a", 0, 0, 0], ["Ag", "4c", 0.25, 0.25, 0.25], ["Zn", "16e", 0.6252, 0.6252, 0.6252]], "relaxed_in": "r²SCAN", "starting_structure": "a calculated one from the Alexandria database"}, "ground_state": {"method": "r²SCAN", "program": "dft", "energy_above_hull_meV_per_atom": 112, "magnetic_order": "none"}, "notes_on_the_results": {"notes": ["Among the atoms of Zn, Vzz lies along 4 different directions."]}, "run_times": {"this_property": ["r²SCAN single point with electric field gradients, 2 runs (6 atoms): 19 s (16×16×16 k-mesh) and 22 s (12×12×12 k-mesh) on 4 vCPUs (Intel Xeon)."]}}